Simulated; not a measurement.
{"series": "Permittivity and gap: rutile TiO₂ with 7 M for Ti in 8 formula units, with its cations in a quasi-random order, stress-free", "what_changes": "M", "about": "These values are gathered from the members' own records, and the series may have further members that aren't given here. A pair of members is compared in the methods that have both. The methods disagree on it if two put it in opposite orders, each by more than any stated margin, and it's otherwise too close to tell if one is within that margin. Signs are counted likewise. A percentage is null where the mean size is within the margin. Agreement between methods doesn't show that they're right.", "quantities": [{"quantity": "1000 over the mean static permittivity", "methods_and_checks": ["DFT in VASP at 0 K, in small ordered cells, from structures that the learned potential PET-MAD proposed. Each functional has its own relaxations. A ferroelectric cell's permittivity is that of one frozen domain. So a dopant or strain that makes it more polar can lower it here, and yet raise it at room temperature, by bringing the Curie point nearer. No such permittivity has a check against measurements. Of the checks against measurements that bear on such cells, r²SCAN+rVV10 passed 1 and missed 3, as the members' records say. It missed the check of changes with doping and alloying. A doped cell is one arrangement in one shape of cell, either of which can decide the sign of a change. Undoped rutile TiO₂ is much too soft here. Its permittivity in r²SCAN+rVV10 is about 270 along a and 440 along c, against a measured 90 and 167 at room temperature, and 115 and 251 at 4 K (Samara and Peercy). So it probably turns polar too readily with strain or dopants. In PBEsol even the stress-free crystal distorts, by its vibration at (½, ½, ¼), which the real one doesn't."], "members": [{"member": "Ge", "r²SCAN+rVV10": 58.5, "PBEsol": 50.7, "LDA": 55.8}, {"member": "Sn", "r²SCAN+rVV10": 62.5, "PBEsol": 57.0, "LDA": 61.4}], "agreement": {"margin": 0.6, "all methods": {"on_each_member's_sign": {"agree": 2, "disagree": 0}, "on_each_pair's_order": {"agree": 1, "disagree": 0}}, "PBEsol against r²SCAN+rVV10": {"on_each_member's_sign": {"agree": 2, "disagree": 0}, "on_each_pair's_order": {"agree": 1, "disagree": 0}, "mean_difference": -6.65, "mean_absolute_difference_as_percent_of_the_mean_size": 11.0, "mean_absolute_difference_in_changes_between_members_as_percent_of_their_mean_size": 57.5}, "LDA against r²SCAN+rVV10": {"on_each_member's_sign": {"agree": 2, "disagree": 0}, "on_each_pair's_order": {"agree": 1, "disagree": 0}, "mean_difference": -1.9, "mean_absolute_difference_as_percent_of_the_mean_size": 3.1, "mean_absolute_difference_in_changes_between_members_as_percent_of_their_mean_size": 40.0}}}, {"quantity": "the permittivity between fields of ±1 MV/cm along the most polarisable axis", "methods_and_checks": ["DFT in VASP at 0 K, in small ordered cells, from structures that the learned potential PET-MAD proposed. Each functional has its own relaxations. Of the checks against measurements that bear on such cells, r²SCAN+rVV10 passed none and missed 1, as the members' records say. A doped cell is one arrangement in one shape of cell, either of which can decide the sign of a change."], "members": [{"member": "Ge", "r²SCAN+rVV10": 18.5, "PBEsol": 22.3, "LDA": 19.9}, {"member": "Sn", "r²SCAN+rVV10": 17.1, "PBEsol": 19.1, "LDA": 17.5}], "agreement": {"margin": 0.6, "all methods": {"on_each_member's_sign": {"agree": 2, "disagree": 0}, "on_each_pair's_order": {"agree": 1, "disagree": 0}}, "PBEsol against r²SCAN+rVV10": {"on_each_member's_sign": {"agree": 2, "disagree": 0}, "on_each_pair's_order": {"agree": 1, "disagree": 0}, "mean_difference": 2.9, "mean_absolute_difference_as_percent_of_the_mean_size": 16.3, "mean_absolute_difference_in_changes_between_members_as_percent_of_their_mean_size": 128.6}, "LDA against r²SCAN+rVV10": {"on_each_member's_sign": {"agree": 2, "disagree": 0}, "on_each_pair's_order": {"agree": 1, "disagree": 0}, "mean_difference": 0.9, "mean_absolute_difference_as_percent_of_the_mean_size": 5.1, "mean_absolute_difference_in_changes_between_members_as_percent_of_their_mean_size": 71.4}}}, {"quantity": "the gap, in eV", "methods_and_checks": ["DFT in VASP at 0 K, in small ordered cells, from structures that the learned potential PET-MAD proposed. Each functional has its own relaxations, but for the hybrids and any G₀W₀, which are on the r²SCAN+rVV10 structures. Of the checks against measurements that bear on such cells, HSE06 passed 1 and missed none, as the members' records say. A doped cell is one arrangement in one shape of cell, either of which can decide the sign of a change."], "members": [{"member": "Ge", "r²SCAN+rVV10": 2.4, "PBEsol": 1.87, "LDA": 1.86, "HSE06": 3.86, "dielectric-dependent hybrid": 4.2}, {"member": "Sn", "r²SCAN+rVV10": 2.34, "PBEsol": 1.51, "LDA": 1.76, "HSE06": 3.46, "dielectric-dependent hybrid": 3.74}], "agreement": {"margin": 0.02, "all methods": {"on_each_member's_sign": {"agree": 2, "disagree": 0}, "on_each_pair's_order": {"agree": 1, "disagree": 0}}, "PBEsol against r²SCAN+rVV10": {"on_each_member's_sign": {"agree": 2, "disagree": 0}, "on_each_pair's_order": {"agree": 1, "disagree": 0}, "mean_difference": -0.68, "mean_absolute_difference_as_percent_of_the_mean_size": 28.7, "mean_absolute_difference_in_changes_between_members_as_percent_of_their_mean_size": 500.0}, "LDA against r²SCAN+rVV10": {"on_each_member's_sign": {"agree": 2, "disagree": 0}, "on_each_pair's_order": {"agree": 1, "disagree": 0}, "mean_difference": -0.56, "mean_absolute_difference_as_percent_of_the_mean_size": 23.6, "mean_absolute_difference_in_changes_between_members_as_percent_of_their_mean_size": 66.7}, "HSE06 against r²SCAN+rVV10": {"on_each_member's_sign": {"agree": 2, "disagree": 0}, "on_each_pair's_order": {"agree": 1, "disagree": 0}, "mean_difference": 1.29, "mean_absolute_difference_as_percent_of_the_mean_size": 54.4, "mean_absolute_difference_in_changes_between_members_as_percent_of_their_mean_size": 566.7}, "dielectric-dependent hybrid against r²SCAN+rVV10": {"on_each_member's_sign": {"agree": 2, "disagree": 0}, "on_each_pair's_order": {"agree": 1, "disagree": 0}, "mean_difference": 1.6, "mean_absolute_difference_as_percent_of_the_mean_size": 67.5, "mean_absolute_difference_in_changes_between_members_as_percent_of_their_mean_size": 666.7}}}]}